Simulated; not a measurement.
{"formula": "Na2SnIr2S6", "space_group": "C2/m", "property": "spin–orbit splittings at the band edges", "method": {"name": "r²SCAN with spin–orbit coupling", "program": "dft", "known_error": "In our tests on 11 semiconductors with no atom heavier than tellurium, r²SCAN's split-off energies were typically 5% under the measured ones (in Carrier and Wei, arXiv:cond-mat/0403409), while its gaps are usually too narrow, and its spin splittings have had only one test against measurement (Sakano et al., arXiv:1205.3005)."}, "notes": ["The bands, and so the gap, were made self-consistent with spin–orbit coupling, with no atom moved.", "The crystal has an inversion, which with time reversal keeps every level twofold, so no band's spins are split.", "Coordinates of k are in the reciprocal axes of the conventional cell.", "The remaining notes are on the crystal's structure and ground state.", "The gap in r²SCAN is typically 20 to 30% too narrow, by our tests.", "With spin–orbit coupling a gap in r²SCAN is usually too narrow, so it needn't be nearer the real one than the gap without."], "caution": "Some of these results are doubtful; see the notes after them.", "structure": {"cell": {"a": 6.256, "b": 10.991, "c": 6.859, "beta": 107.6}, "sites": [["Na", "4g", 0, 0.1627, 0], ["Sn", "2c", 0, 0, 0.5], ["Ir", "4h", 0, 0.3328, 0.5], ["S", "4i", 0.29, 0, 0.3053], ["S", "8j", 0.24, 0.179, 0.6937]], "relaxed_in": "r²SCAN", "starting_structure": "a calculated one from the Alexandria database"}, "values": {"r²SCAN_gap_without_the_coupling_eV": 2.06, "r²SCAN_gap_with_the_coupling_eV": 1.96, "valence_top_at": "near k = (0.01, 1, −0.11)", "conduction_bottom_at": "near k = (0.52, 0.02, −0.6)", "valence_spin_splitting_meV": 0, "valence_spin_splitting_coefficient_α_eV_Å": 0, "conduction_spin_splitting_meV": 0, "conduction_spin_splitting_coefficient_α_eV_Å": 0}, "ground_state": {"method": "r²SCAN", "program": "dft", "energy_above_hull_meV_per_atom": 0, "magnetic_order": "none"}, "notes_on_the_results": {"notes": ["Without the coupling, the valence edge at the zone-boundary point k = (0, 1, 0) has three levels within 447 meV. With it, the second pair of levels there lies 520 meV lower than the first, and the third 675 meV lower. The closest fit to one threefold level has a split-off energy of 418 meV, with the reverse of the coupling's sign in p orbitals. That doesn't count as a value, since levels so far apart may be unrelated, and fit by chance.", "Without the coupling, the conduction edge isn't a threefold level that lies clear of the other bands, so it gets no split-off energy."]}, "run_times": {"this_property": ["r²SCAN+SOC single point with band energies (11 atoms, 45 k-points, with a search for the band edges over many further k-points): 17 s on 16 vCPUs (Intel Xeon)."]}}